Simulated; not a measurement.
{"subject": "3C-SiC with Te on 1.56% of the Si sites (7.6×10²⁰ cm⁻³)", "series": ["Dopants on 1.56% of the Si sites of 3C-SiC (7.6×10²⁰ cm⁻³)", "Te on Si in 3C-SiC"], "host": {"name": "3C-SiC", "space_group": "F-43m", "conventional_vectors_ang": {"a": [4.357, 0.0, 0.0], "b": [0.0, 0.0, 4.357], "c": [0.0, -4.357, 0.0]}, "about": "Its lattice was relaxed beforehand in our DFT code, with r²SCAN.", "conduction_edge_at": "X", "valence_edge_at": "Γ"}, "cell": {"about": "One neutral dopant in a periodic cell with the undoped lattice, so the dopants form an ordered array, all of them substitutional, with no pairs, clusters or compensating defects. It doesn't show whether so much can be dissolved, or how much of it would be active in a real sample. In particular, one neutral dopant can't form a negative DX centre by taking another's electron.", "formula": "Si63C64Te", "nearest_dopants_apart_ang": 12.3, "vectors_ang": [[0.0, 8.713, 8.713], [8.713, 0.0, 8.713], [8.713, 8.713, 0.0]]}, "structure": {"method": "r²SCAN in VASP 6.6.1 (our patched build), on a k-mesh of 3×3×3, through Γ, with our own optimiser. PBEsol first relaxed 6 starts with no symmetry in a cell of 64 atoms: the dopant on its site, with its neighbours moved out or in, with a bond broken in either of two ways, and shaken. r²SCAN then relaxed the lowest few there, each with the symmetry that it nearly had, and the best once more with no symmetry and a bond stretched. The lowest, and up to three others that might be lower at this concentration, were then relaxed in this cell. A form with less symmetry is taken only if it's lower by about 0.03 eV. In r²SCAN, a dopant whose valence differs from the replaced atom's began with a moment, and unless one is given lost it, or was lower without it. A hybrid's own relaxation, which wasn't run, might trap a carrier that this leaves free.", "known_error": "The search can miss a lower form for a dopant with two or more spare electrons. ", "site": "Si site, beside 4 C", "point_group": "-43m", "keeps_the_site's_symmetry": true, "dopant's_move_ang": 0.0, "bonds_ang": ["C 2.049", "C 2.049", "C 2.049", "C 2.049"], "the_replaced_atom's_bonds_ang": ["C 1.887", "C 1.887", "C 1.887", "C 1.887"], "atoms_near_the_dopant_ang": ["Te 0.000 0.000 0.000", "C 1.183 -1.183 -1.183", "C 1.183 1.183 1.183", "C -1.183 -1.183 1.183", "C -1.183 1.183 -1.183", "Si 2.227 2.227 -0.020", "Si -2.227 -2.227 -0.020", "Si 2.227 -0.020 2.227", "Si 0.020 -2.227 2.227", "Si -2.227 -0.020 -2.227", "Si 0.020 2.227 -2.227", "Si -0.020 2.227 2.227", "Si -2.227 0.020 2.227", "Si -2.227 2.227 0.020", "Si -0.020 -2.227 -2.227", "Si 2.227 0.020 -2.227", "Si 2.227 -2.227 0.020", "C 3.270 1.089 -1.089", "C -1.089 -3.270 -1.089", "C 3.270 -1.089 1.089", "C 1.089 -3.270 1.089", "C -1.089 -1.089 -3.270", "C 1.089 1.089 -3.270", "C 1.089 -1.089 3.270", "C 1.089 3.270 -1.089", "C -3.270 -1.089 -1.089", "C -1.089 1.089 3.270", "C -1.089 3.270 1.089", "C -3.270 1.089 1.089"]}, "lattice_strain": {"method": "r²SCAN in VASP 6.6.1 (our patched build): the doped cell's stress, less the undoped cell's and corrected for the plane waves' cutoff and the forces left on its atoms, over the host's stiffness. This is the strain that would free the cell, to first order, averaged over the dopant's orientations. It includes the free carriers' own effect. The bands below are at the undoped lattice, and the gap's further change is the undoped host's under this strain, in r²SCAN.", "known_error": "Against measured lattices, for 17 dopants in Si, Ge, diamond, GaAs, GaSb and two oxides, the median error in the strain over the dopants' density was 0.25 Å³, or 9%, with every sign right, which passed our check. In those oxides, Nb's in SrTiO₃ was 1% too large, and Sn's in In₂O₃ 37% too small. It has no layered host.", "mean_linear_strain_percent": 0.202, "linear_strain_over_the_dopants'_density_ang3": 2.67, "gap's_further_change_eV": 0.004}, "bands": {"method": "Each method is a self-consistent run in VASP 6.6.1 (our patched build) on the structure above, with a Gaussian smearing of 0.08 eV and no spin–orbit coupling. Our own script unfolds its orbitals by projecting them on the host's Bloch states. A doped cell's band edge is where most of the weight of the host's edge state has gone, so the dopant's own states may lie in the gap beyond it. Where the dopant splits degenerate states, an edge or valley is the mean of those that fold onto one k-point of the cell. Changes are from the same cell with no dopant, and an edge's own shift is against the mean potential at the cores of the host's atoms beyond the dopant's neighbours. A share on an atom is that of the weight within all the atoms' spheres. Carriers count as free where over half of their orbital (or 35%, if that gives a whole number of them) lies on the host's few states nearest the edge, or nearly all on its nearest dozen, and the edge itself holds some. Two filled orbitals that share one such state evenly count as one. The plane waves reach 430 eV, with the PAW files C_GW, Si_GW and Te_GW. The undoped host's Fermi surface for that many carriers comes from fine k-meshes of its primitive cell, in the same method, at 0 K, and gives the rigid bands' values. The unfolded band's shift and slope at 2 pairs of k-points then give the values with the dopant, and those with the same carriers in a uniform background in its place. Those points lie away from the array's Bragg planes, on HSE06's surface for the nearest of 0.5, 1, 2 or 3 carriers in the cell. An ordered array also slows an orbital just by mixing in the host's states that it folds nearby, as a random alloy wouldn't. So the slope is divided by that which the same mixture of up to 14 of the nearest would have in the rigid bands. The Fermi level and the edges keep the array's repulsion between those states, except among nearly level ones, whose mean is taken. The optical mass is ne²/ε₀ωp², with ωp unscreened, so a measured plasma edge lies lower by about √ε∞. It has no enhancement by phonons. None of these functionals has the carriers' dynamical screening, which narrows a real doped crystal's gap, and only the hybrid has part of their exchange.", "known_error": "The masses missed our check against measured plasma energies: for 10 pairs of host and dopant, HSE06's median error was 32%, and the meta-GGAs' 19 to 34%. In HSE06, Mo in In₂O₃ got no mass, and counts as a miss. P in Ge was within 1%, Sn in In₂O₃ about 10% too light, C in GaAs 45% too heavy, and Nb in SrTiO₃ 65% too light. Two labs' masses for Al in ZnO themselves differ by a factor of 1.8. The rise of the absorption edge, or of the Fermi level over the valence edge, missed our check: for 10 donors in oxides and GaN, HSE06's was always above the measured one, by a median of 0.24 eV, or 82%, and the meta-GGAs' by 0.23 to 0.29 eV. It had the right order in 39 of the 41 pairs of one lab's samples that differ by over 0.05 eV. The gap's narrowing by carriers missed our check: for Si in β-Ga₂O₃ and Zn in GaAs, HSE06 gave only about 12% of that inferred from measurements, and the meta-GGAs about 5%. In our tests on F in ZnO and Al in Si, a cutoff of 620 eV with finer grids moved the meta-GGAs' change of gap, Fermi level and mass by at most 1%. For Al in 54 atoms of Si, a finer k-mesh moved HSE06's by 3%, 1% and under 1%. The array's shape matters. For 147 dopants in two shapes of cell, scaled to one concentration, r²SCAN's change of gap differed by a median of 0.012 eV (28% of it), and for one in ten by over 0.04 eV, or more than its own size. Between two shapes of cell, for 120 donors and acceptors in r²SCAN, the dopant's effect on the Fermi level differed by a median of 0.006 eV (2% of its depth), and for one in ten by over 0.04 eV (9%). Its effect on the mass differed by under 4% of the mass for nine in ten.", "HSE06, a screened hybrid": {"k_mesh": "2×2×2, through Γ", "spin": "It was run without spin.", "outcome": "Each dopant gives 2 free electrons to the host's conduction band, or 1.5×10²¹ cm⁻³.", "undoped_gap_eV": 2.223, "gap_change_eV": -0.119, "conduction_edge": {"shift_eV": -0.165, "weight_kept_percent": 98, "on_the_dopant_percent": 7.8}, "valence_edge": {"shift_eV": -0.046, "weight_kept_percent": 98, "on_the_dopant_percent": 0.3}, "free_electrons": {"with_the_dopant": {"fermi_level_above_the_conduction_edge_eV": 0.637, "fermi_level_above_the_valence_edge_eV": 2.741, "optical_mass_in_electron_masses": 0.363, "unscreened_plasma_energy_eV": 2.4}, "undoped_in_a_uniform_background": {"gap_change_eV": -0.058, "fermi_level_above_the_conduction_edge_eV": 0.668, "optical_mass_in_electron_masses": 0.357, "unscreened_plasma_energy_eV": 2.42}, "undoped_with_rigid_bands": {"fermi_level_above_the_conduction_edge_eV": 0.658, "optical_mass_in_electron_masses": 0.362, "unscreened_plasma_energy_eV": 2.4, "states_at_the_fermi_level_per_eV_cm3": 3.9e+21}}, "band_at_the_fermi_surface": {"slope_over_the_undoped_band's": 1.0, "at_each_pair_of_k_points": [1.0, 1.0], "with_only_the_seven_nearest_put_down_to_the_array": 0.99, "with_the_array's_own_slowing": 0.94, "weight_kept_percent": 92, "on_the_dopant_percent": 11.0, "mostly_in_its_shell": "d", "on_the_replaced_atom_when_undoped_percent": 1.1}}, "r²SCAN, a meta-GGA": {"k_mesh": "6×6×6, through Γ", "spin": "It was run without spin.", "outcome": "Each dopant gives 2 free electrons to the host's conduction band, or 1.5×10²¹ cm⁻³.", "undoped_gap_eV": 1.72, "gap_change_eV": -0.084, "conduction_edge": {"shift_eV": -0.129, "weight_kept_percent": 98, "on_the_dopant_percent": 8.4}, "valence_edge": {"shift_eV": -0.045, "weight_kept_percent": 97, "on_the_dopant_percent": 0.2}, "free_electrons": {"with_the_dopant": {"fermi_level_above_the_conduction_edge_eV": 0.608, "fermi_level_above_the_valence_edge_eV": 2.244, "optical_mass_in_electron_masses": 0.379, "unscreened_plasma_energy_eV": 2.35}, "undoped_in_a_uniform_background": {"gap_change_eV": -0.013, "fermi_level_above_the_conduction_edge_eV": 0.644, "optical_mass_in_electron_masses": 0.37, "unscreened_plasma_energy_eV": 2.37}, "undoped_with_rigid_bands": {"fermi_level_above_the_conduction_edge_eV": 0.643, "optical_mass_in_electron_masses": 0.371, "unscreened_plasma_energy_eV": 2.37, "states_at_the_fermi_level_per_eV_cm3": 4e+21}, "rigid_bands'_change_with_spin_orbit_coupling": {"fermi_level's_depth_eV": 0.0, "optical_mass_percent": 0}}, "band_at_the_fermi_surface": {"slope_over_the_undoped_band's": 0.98, "at_each_pair_of_k_points": [0.98, 0.98], "with_only_the_seven_nearest_put_down_to_the_array": 0.97, "with_the_array's_own_slowing": 0.91, "weight_kept_percent": 90, "on_the_dopant_percent": 12.0, "mostly_in_its_shell": "d", "on_the_replaced_atom_when_undoped_percent": 1.1}}, "TASK, a meta-GGA made for band gaps": {"k_mesh": "6×6×6, through Γ", "spin": "It was run without spin.", "outcome": "Each dopant gives 2 free electrons to the host's conduction band, or 1.5×10²¹ cm⁻³.", "undoped_gap_eV": 1.99, "gap_change_eV": -0.117, "conduction_edge": {"shift_eV": -0.163, "weight_kept_percent": 98, "on_the_dopant_percent": 8.4}, "valence_edge": {"shift_eV": -0.046, "weight_kept_percent": 98, "on_the_dopant_percent": 0.2}, "free_electrons": {"with_the_dopant": {"fermi_level_above_the_conduction_edge_eV": 0.653, "fermi_level_above_the_valence_edge_eV": 2.526, "optical_mass_in_electron_masses": 0.354, "unscreened_plasma_energy_eV": 2.43}, "undoped_in_a_uniform_background": {"gap_change_eV": -0.045, "fermi_level_above_the_conduction_edge_eV": 0.691, "optical_mass_in_electron_masses": 0.346, "unscreened_plasma_energy_eV": 2.46}, "undoped_with_rigid_bands": {"fermi_level_above_the_conduction_edge_eV": 0.688, "optical_mass_in_electron_masses": 0.347, "unscreened_plasma_energy_eV": 2.45, "states_at_the_fermi_level_per_eV_cm3": 3.7e+21}}, "band_at_the_fermi_surface": {"slope_over_the_undoped_band's": 0.98, "at_each_pair_of_k_points": [0.98, 0.98], "with_only_the_seven_nearest_put_down_to_the_array": 0.98, "with_the_array's_own_slowing": 0.92, "weight_kept_percent": 90, "on_the_dopant_percent": 12.0, "mostly_in_its_shell": "d", "on_the_replaced_atom_when_undoped_percent": 1.1}}, "LAK, a meta-GGA made for gaps and bonding": {"k_mesh": "6×6×6, through Γ", "spin": "It was run without spin.", "outcome": "Each dopant gives 2 free electrons to the host's conduction band, or 1.5×10²¹ cm⁻³.", "undoped_gap_eV": 2.134, "gap_change_eV": -0.129, "conduction_edge": {"shift_eV": -0.173, "weight_kept_percent": 97, "on_the_dopant_percent": 9.2}, "valence_edge": {"shift_eV": -0.043, "weight_kept_percent": 98, "on_the_dopant_percent": 0.2}, "free_electrons": {"with_the_dopant": {"fermi_level_above_the_conduction_edge_eV": 0.588, "fermi_level_above_the_valence_edge_eV": 2.593, "optical_mass_in_electron_masses": 0.387, "unscreened_plasma_energy_eV": 2.32}, "undoped_in_a_uniform_background": {"gap_change_eV": -0.051, "fermi_level_above_the_conduction_edge_eV": 0.631, "optical_mass_in_electron_masses": 0.376, "unscreened_plasma_energy_eV": 2.35}, "undoped_with_rigid_bands": {"fermi_level_above_the_conduction_edge_eV": 0.627, "optical_mass_in_electron_masses": 0.379, "unscreened_plasma_energy_eV": 2.35, "states_at_the_fermi_level_per_eV_cm3": 4e+21}}, "band_at_the_fermi_surface": {"slope_over_the_undoped_band's": 0.98, "at_each_pair_of_k_points": [0.98, 0.98], "with_only_the_seven_nearest_put_down_to_the_array": 0.97, "with_the_array's_own_slowing": 0.9, "weight_kept_percent": 88, "on_the_dopant_percent": 14.0, "mostly_in_its_shell": "d", "on_the_replaced_atom_when_undoped_percent": 1.2}}, "agreement": "The methods agree on the number of free carriers. At the undoped lattice the gap narrows in HSE06, r²SCAN, TASK and LAK. Against the rigid bands', the optical mass changes by no more than 8% in HSE06, r²SCAN, TASK and LAK."}, "run_times": ["PBEsol relaxation of a doped cell in VASP, 6 runs (64 atoms): 121 to 221 s each on 8 vCPUs (AMD EPYC).", "r²SCAN relaxation of a doped cell in VASP, 5 runs (64 to 128 atoms): 495 to 1,919 s each on 16 vCPUs (AMD EPYC, Intel Xeon).", "r²SCAN relaxation of a doped cell in VASP, 2 runs (128 atoms): 1,029 to 2,848 s each on 32 vCPUs (AMD EPYC, Intel Xeon).", "r²SCAN bands of the doped cell in VASP (128 atoms): 1,242 s on 32 vCPUs (AMD EPYC).", "r²SCAN stress of the doped cell in VASP (128 atoms): 2,076 s on 32 vCPUs (AMD EPYC).", "r²SCAN stress of the undoped cell in VASP (128 atoms): 2,043 s on 32 vCPUs (AMD EPYC).", "r²SCAN bands of the undoped cell in VASP (128 atoms): 1,684 s on 32 vCPUs (AMD EPYC).", "r²SCAN bands of the undoped cell with carriers in a uniform background in VASP (128 atoms): 958 s on 32 vCPUs (AMD EPYC).", "TASK bands of the doped cell in VASP (128 atoms): 1,392 s on 32 vCPUs (AMD EPYC).", "TASK bands of the undoped cell in VASP (128 atoms): 1,310 s on 32 vCPUs (AMD EPYC).", "TASK bands of the undoped cell with carriers in a uniform background in VASP (128 atoms): 1,261 s on 32 vCPUs (AMD EPYC).", "LAK bands of the doped cell in VASP (128 atoms): 1,469 s on 32 vCPUs (AMD EPYC).", "LAK bands of the undoped cell in VASP (128 atoms): 1,789 s on 32 vCPUs (AMD EPYC).", "LAK bands of the undoped cell with carriers in a uniform background in VASP (128 atoms): 1,531 s on 32 vCPUs (AMD EPYC).", "HSE06 bands of the doped cell in VASP (128 atoms): 9,006 s on 32 vCPUs (Intel Xeon).", "HSE06 bands of the undoped cell in VASP (128 atoms): 8,058 s on 32 vCPUs (Intel Xeon).", "HSE06 bands of the undoped cell with carriers in a uniform background in VASP (128 atoms): 10,829 s on 32 vCPUs (AMD EPYC)."]}